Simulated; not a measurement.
{"formula": "Cs3K2TlF6", "space_group": "C2/m", "property": "relaxed structure and formation energy", "method": {"name": "r²SCAN", "program": "our DFT code", "known_error": "On oxides and halides in our tests, it missed measured formation enthalpies by 0.07 eV per atom and volumes by 1% on average. Its competing phases and elements may have used any of our builds. Put on one zero, their energies agreed within 0.13 meV per atom in nine of ten, but about one magnetic run in fifty ended in another state."}, "notes": ["A learned potential took the relaxation's first steps, and DFT finished it. No distortion of lower symmetry was looked for, except any that an order of spins or orbitals brings, so the crystal may be unstable against one.", "The values with spin–orbit coupling rest on a further run, with no atom moved. All the others leave it out. In our tests on six compounds, our DFT code and VASP differed by 0.01 eV per atom on average in the coupling's effect on the formation energy.", "The hull is built from a list of measured and predicted phases of these elements, in the same method. Most of those were relaxed by a learned potential and then loosely by DFT, which in a few left the potential's cell as it was.", "Without spin–orbit coupling, which lowers free atoms of Tl, Pb, Bi and Po, the cohesive energy is too high.", "A label such as Cs1 counts that element's sites, in the structure's order.", "The formation energy is relative to bcc Cs, bcc K, hcp Tl and F₂ molecules.", "Our list of phases has no other structure of this formula, so none was compared.", "Without spin–orbit coupling, the gap in r²SCAN of a halide of Tl or Pb is typically about 10% too narrow.", "With spin–orbit coupling a gap in r²SCAN is usually too narrow, so it needn't be nearer the real one than the gap without."], "values": {"formation_energy_eV_per_atom": -2.69, "energy_above_hull_meV_per_atom": 32, "cohesive_energy_eV_per_atom": 3.61, "band_gap_eV": 4.55, "gap_is_direct": false, "least_direct_gap_eV": 4.8, "density_g_per_cm3": 4.74, "volume_Å3_per_atom": 23.24, "magnetic_order": "none", "formation_energy_with_spin_orbit_eV_per_atom": -2.675, "band_gap_with_spin_orbit_eV": 4.31, "least_direct_gap_with_spin_orbit_eV": 4.43, "dimensions_of_bonding": 3, "is_polar": false, "nearest_neighbours_Å": {"K–F": 2.71, "Tl–F": 2.79, "Cs–F": 2.93}, "neighbours": {"Cs1": "6 F (4 at 2.93 and 2 at 2.97 Å) [CsF₆ octahedron, angles 85 to 95°]", "Cs2": "6 F at 2.93 to 2.99 Å [CsF₆ octahedron, angles 85 to 95°]", "K": "6 F (1 at 2.71, 1 at 2.72 and 4 at 2.74 Å) [KF₆ octahedron, angles 85 to 95°]", "Tl": "6 F (4 at 2.79 and 2 at 2.81 Å) [TlF₆ octahedron, angles 84 to 96°]", "F1": "2 K at 2.74 Å, 1 Tl at 2.81 Å and 3 Cs (1 at 2.93 and 2 at 2.98 Å)", "F2": "3 K (1 at 2.71 and 2 at 2.74 Å) and 3 Cs at 2.97 Å", "F3": "1 K at 2.72 Å, 2 Tl at 2.79 Å and 3 Cs (2 at 2.93 and 1 at 2.99 Å)"}, "shortest_distances_of_other_pairs_Å": {"K–K": 3.98}, "lowest_mixture_of_other_formulas": [{"formula": "Cs3TlF4", "space_group": "R3m", "share_of_atoms": 0.667, "formation_energy_eV_per_atom": -2.619, "structure_is_by_analogy": true}, {"formula": "KF", "space_group": "Fm-3m", "share_of_atoms": 0.333, "formation_energy_eV_per_atom": -2.929, "structure_is_from": "the Materials Project"}], "energy_above_that_mixture_meV_per_atom": 32}, "structure": {"cell": {"a": 17.597, "b": 4.029, "c": 8.091, "beta": 103.49}, "sites": [["Cs", "2a", 0, 0, 0], ["Cs", "4i", 0.3345, 0, 0.6666], ["K", "4i", 0.3319, 0, 0.1639], ["Tl", "2c", 0, 0, 0.5], ["F", "4i", 0.1639, 0, 0.6044], ["F", "4i", 0.1736, 0, 0.0678], ["F", "4i", 0.4907, 0, 0.2576]], "relaxed_in": "r²SCAN", "before_relaxation": {"source": "a calculated one from the Alexandria database", "space_group": "C2/m", "cell": {"a": 17.905, "b": 4.1, "c": 8.235, "beta": 103.54}, "sites": [["Cs", "2a", 0, 0, 0], ["Cs", "4i", 0.334, 0, 0.6673], ["K", "4i", 0.332, 0, 0.1643], ["Tl", "2c", 0, 0, 0.5], ["F", "4i", 0.1641, 0, 0.6017], ["F", "4i", 0.173, 0, 0.0693], ["F", "4i", 0.4918, 0, 0.2567]]}}, "notes_on_the_results": {"notes": ["Through its 6 F, Tl shares edges with 2 Tl. That count leaves out Cs and K.", "No moments survive from a start with parallel spins.", "The band gap is indirect, from the zone-boundary point k = (0.5, 0.5, −0.5) to the zone-boundary point k = (1, 0, −0.5). The least direct gap lies at the zone-boundary point k = (1, 0, −0.5). Here k is in the reciprocal axes of the conventional cell."]}, "run_times": {"relaxation_and_ground_state": ["The learned potential PET-MAD, first guess at the structure, which DFT may not use (12 atoms): 17 s on 4 vCPUs (AMD EPYC).", "Our DFT code, r²SCAN single point, 3 runs (12 atoms): from 9 s (24 k-points) to 23 s (135 k-points) on 4 vCPUs (Intel Xeon), summing to 49 s.", "Our DFT code, r²SCAN relaxation (12 atoms, 36 k-points, 4 steps): 19 s on 4 vCPUs (Intel Xeon).", "Our DFT code, r²SCAN single point with band energies (12 atoms, 36 k-points, bands at 87 k-points): 9 s on 16 vCPUs (Intel Xeon).", "Our DFT code, r²SCAN single point with band energies, 2 runs (12 atoms, 36 k-points): 11 s (bands at 11 k-points) and 22 s (bands at 40 k-points) on 4 vCPUs (Intel Xeon).", "Our DFT code, r²SCAN+SOC single point with band energies, 2 runs (12 atoms, 24 k-points): 10 s (bands at 10 k-points) and 13 s (with a search for the band edges over many further k-points) on 16 vCPUs (Intel Xeon).", "Together these used 16 vCPU-minutes."]}}